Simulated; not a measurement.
{"material": "amorphous Ge₃₈As₂₁Se₄₁", "family": "selector and phase-change alloys", "design": {"base": "Se", "second": "As", "second_percent": 21, "third": "Ge", "third_percent": 38, "fourth": null, "fourth_percent": 0}, "nominal_atomic_percent": {"As": 21.0, "Ge": 38.0, "Se": 41.0}, "method": "One cell of this glass, which learned potentials quenched from the melt and DFT then relaxed. One cell's values scatter about the glass's. The melts were cooled under a load, which was chosen to bring six trial glasses near their measured densities. So fast a quench leaves more disorder than a real glass has, and the composition may really crystallise or unmix. VASP then calculated the cells in r²SCAN+rVV10 at one k-point, without spin. A learned potential proposes how the ions follow a strain or a field, and directions in which it slides are pinned. That can leave one cell's modulus a fifth too high. The moduli are Voigt's averages, an upper bound. Neighbours are counted within 0.4 Å of the sum of their covalent radii but not across four-membered rings, and their means are over the atoms. The mean bond length averages each kind of bond's median. The formation energy is from the elements' crystals and molecules, with no correction. The electrons' responses are plain r²SCAN's. The spectrum is of independent electrons on a finer mesh, with the empty bands raised by HSE06's shift. Tauc's line is fitted where α is 100,000 to 400,000 per cm. The index is at 1550 nm, from that spectrum alone. The index leaves out the defects' absorption, below the Tauc gap or under 0.25 eV in r²SCAN. A nearly gapless cell's index can be a fifth from the others'.", "check_against_measurements": {"summary": "Against measurements on chalcogenide films and glasses, this method's mean error, and its root-mean-square error in a change, were: density 3% low and 4% (32 cases, and 1 with no value); Young's modulus 14% low and 20% (32 cases); index 7% high and 11% (18 cases); dielectric constant κ 4% high and 24% (8 cases, and 2 with no value); Tauc gap 22% low and 29% (27 cases). Over amorphous materials of all sorts, they were 1% high and 2% for 50 bond lengths, and 1% high and 13% for 53 coordination numbers. Between like materials the Tauc gap did no better than predicting no change. There were too few cases to judge dielectric constant κ. No formation energy or thermal conductivity was compared.", "properties": {"density": {"bar": "met", "least_change_taken_as_resolved": "10%"}, "Young's modulus": {"bar": "missed, with an error in a change of 20%, against a bar of 13% and 44% for predicting no change", "least_change_taken_as_resolved": "22%"}, "refractive index": {"bar": "missed, with an error in a change of 11%, against a bar of 3.5% and 22% for predicting no change", "least_change_taken_as_resolved": "13%"}, "mean bond length": {"bar": "missed, with an error in a change of 2.7% among films, against a bar of 2% and 22% for predicting no change", "least_change_taken_as_resolved": "4%"}, "mean coordination number": {"bar": "missed, with an error in a change of 13% (15% among films), against a bar of 10% and 69% for predicting no change", "least_change_taken_as_resolved": "17%"}}, "failed": {"Tauc gap, between like materials": "an error in a change of 29%, against a bar of 9% and 24% for predicting no change"}}, "atoms_in_the_cell": {"As": 20, "Ge": 37, "Se": 40}, "density_g_per_cm3": 4.715, "youngs_modulus_gpa": 31.474, "mean_coordination": 2.948, "mean_bond_length_angstrom": 2.455, "formation_energy_ev_per_atom": -0.079, "refractive_index": 3.521, "tauc_gap_ev": 0.942, "bulk_modulus_gpa": 21.694, "shear_modulus_gpa": 12.508, "hse06_gap_between_levels_at_gamma_ev": 0.773, "failures": ["It gave no response to a field. Its ε∞ was very uneven or far too large, as a level in the gap can make it, and is left out."], "structure_from_the_learned_potential": {"cubic_cell_side_angstrom": 13.733, "positions_angstrom": {"As": [[3.96, 8.533, 5.294], [1.358, 2.226, 0.669], [3.909, 11.717, 7.118], [4.312, 6.374, 4.08], [5.215, 11.248, 1.586], [8.118, 8.61, 0.249], [10.465, 12.09, 12.353], [12.522, 4.485, 2.778], [0.011, 7.884, 3.934], [0.646, 6.046, 2.393], [13.141, 7.105, 6.159], [7.922, 0.837, 3.765], [8.89, 11.354, 5.344], [0.796, 11.176, 4.999], [10.718, 9.676, 5.679], [7.364, 10.51, 7.149], [9.054, 2.839, 2.882], [12.249, 10.568, 13.115], [12.605, 5.27, 9.882], [7.206, 4.437, 2.476]], "Ge": [[11.6, 8.189, 12.457], [11.676, 12.706, 9.358], [13.691, 0.237, 0.281], [8.359, 10.952, 13.081], [10.964, 3.827, 12.654], [3.924, 7.148, 11.984], [6.618, 5.22, 4.93], [2.795, 7.711, 7.312], [2.023, 9.278, 4.042], [7.184, 5.743, 13.112], [6.535, 1.253, 13.625], [9.676, 7.738, 10.649], [3.007, 9.756, 9.839], [13.466, 2.049, 11.085], [1.425, 12.953, 3.362], [9.509, 8.146, 4.159], [12.07, 5.127, 5.116], [0.681, 6.856, 10.376], [9.992, 8.569, 1.79], [5.495, 13.324, 10.721], [12.513, 10.115, 3.924], [4.358, 7.583, 1.923], [5.594, 1.804, 4.045], [1.432, 5.746, 6.608], [6.39, 9.052, 1.948], [3.64, 2.375, 11.681], [2.13, 5.292, 4.257], [0.411, 2.646, 2.929], [9.369, 5.248, 7.65], [9.939, 13.218, 6.552], [0.027, 4.156, 8.002], [8.716, 11.053, 9.149], [3.788, 13.721, 4.111], [6.986, 2.629, 10.175], [11.111, 13.679, 0.453], [6.781, 5.489, 9.659], [11.483, 10.511, 1.725]], "Se": [[1.166, 12.11, 1.135], [7.283, 12.392, 0.95], [10.895, 10.212, 9.307], [1.097, 2.369, 9.151], [2.834, 12.033, 9.289], [8.913, 1.551, 5.832], [5.934, 3.574, 12.277], [9.727, 2.011, 0.488], [2.286, 2.95, 4.35], [4.636, 8.509, 8.662], [2.575, 9.19, 1.732], [11.142, 6.807, 8.748], [2.783, 5.737, 10.441], [5.237, 3.146, 2.109], [3.84, 5.931, 0.29], [10.538, 12.567, 2.476], [11.334, 6.923, 0.8], [0.519, 13.657, 11.705], [12.239, 13.108, 6.91], [7.725, 0.57, 11.508], [3.262, 9.461, 12.15], [7.139, 8.557, 4.207], [5.487, 3.256, 5.915], [0.11, 3.654, 12.921], [5.128, 11.712, 3.948], [9.706, 5.79, 5.063], [6.208, 7.336, 11.382], [0.245, 7.643, 12.505], [4.291, 0.281, 12.939], [13.265, 0.641, 3.774], [7.748, 7.037, 7.995], [8.931, 5.292, 11.289], [12.135, 3.223, 6.534], [0.969, 8.82, 8.818], [3.044, 0.088, 6.399], [4.727, 1.762, 9.482], [7.195, 10.664, 10.979], [9.202, 13.427, 8.863], [6.163, 12.567, 7.456], [11.135, 2.152, 10.811]]}}, "structure_relaxed_by_dft": {"cubic_cell_side_angstrom": 13.727, "positions_angstrom": {"As": [[4.041, 8.484, 5.114], [1.327, 2.153, 0.661], [3.848, 11.874, 7.107], [4.357, 6.35, 3.983], [5.158, 11.331, 1.579], [8.056, 8.664, 0.278], [10.526, 12.016, 12.353], [12.602, 4.45, 2.749], [0.006, 7.807, 3.838], [0.8, 5.921, 2.411], [13.175, 7.07, 6.074], [8.185, 0.888, 3.788], [8.867, 11.355, 5.38], [0.798, 11.06, 5.005], [10.615, 9.621, 5.733], [7.3, 10.605, 7.188], [9.374, 2.806, 2.828], [12.245, 10.38, 13.121], [12.669, 5.298, 9.923], [7.544, 4.407, 2.313]], "Ge": [[11.602, 7.977, 12.535], [11.868, 12.402, 9.353], [13.642, 0.186, 0.273], [8.366, 10.995, 13.1], [10.92, 3.762, 12.649], [3.888, 7.233, 11.927], [6.86, 5.347, 4.697], [2.434, 8.354, 7.047], [2.034, 9.221, 3.955], [7.069, 5.728, 13.07], [6.501, 1.284, 13.554], [9.729, 7.646, 10.638], [2.768, 9.856, 9.896], [13.448, 2.053, 11.052], [1.415, 12.864, 3.389], [9.416, 8.13, 4.157], [12.11, 5.095, 5.104], [0.605, 6.991, 10.587], [9.948, 8.563, 1.809], [5.338, 13.266, 10.741], [12.509, 10.014, 4.046], [4.302, 7.582, 1.868], [5.861, 1.816, 4.238], [1.575, 5.949, 6.721], [6.308, 9.093, 1.936], [3.509, 2.383, 11.69], [2.171, 5.242, 4.371], [0.425, 2.566, 2.941], [9.309, 5.176, 7.62], [10.101, 13.132, 6.566], [0.154, 4.279, 8.014], [8.7, 11.069, 9.163], [3.797, 0.222, 3.964], [6.904, 2.577, 10.061], [11.11, 13.62, 0.463], [6.7, 5.498, 9.605], [11.568, 10.425, 1.783]], "Se": [[1.001, 12.01, 1.119], [7.245, 12.462, 0.936], [10.798, 10.029, 9.289], [1.108, 2.389, 9.144], [2.664, 12.148, 9.248], [9.128, 1.501, 5.903], [5.82, 3.609, 12.149], [9.646, 1.906, 0.454], [2.394, 2.877, 4.241], [4.32, 8.679, 8.595], [2.476, 9.124, 1.623], [11.154, 6.713, 8.719], [2.699, 5.855, 10.411], [5.541, 3.119, 2.207], [3.883, 5.939, 0.199], [10.52, 12.466, 2.454], [11.057, 6.73, 0.844], [0.504, 13.648, 11.671], [12.408, 12.925, 6.921], [7.635, 0.545, 11.4], [3.272, 9.539, 12.196], [7.084, 8.69, 4.206], [6.062, 3.473, 5.99], [0.06, 3.624, 12.919], [5.187, 11.87, 3.907], [9.693, 5.752, 5.045], [6.158, 7.38, 11.279], [0.186, 7.295, 12.872], [4.212, 0.331, 12.996], [13.183, 0.594, 3.73], [7.739, 7.032, 7.949], [8.833, 5.201, 11.268], [12.181, 3.286, 6.63], [0.512, 9.116, 9.47], [3.052, 0.244, 6.329], [4.579, 1.701, 9.492], [7.21, 10.677, 10.978], [9.466, 13.366, 8.918], [6.144, 12.695, 7.502], [11.104, 2.13, 10.774]]}}, "run_times": ["melt and quench on a learned NEP in LAMMPS, and an anneal on PET-MAD-S 1.6, 6 runs (97 to 103 atoms): 1,003 to 1,729 s each on 4 vCPUs (AMD EPYC, Intel Xeon).", "r²SCAN+rVV10 relaxation in VASP, 6 runs (97 to 103 atoms): 553 to 1,016 s each on 16 vCPUs (AMD EPYC, Intel Xeon).", "r²SCAN response to a field in VASP, 3 runs (97 to 103 atoms): 1,576 to 3,043 s each on 16 vCPUs (AMD EPYC).", "r²SCAN+rVV10 force constants in VASP, 3 runs (97 to 103 atoms): 443 to 553 s each on 16 vCPUs (AMD EPYC, Intel Xeon).", "r²SCAN+rVV10 elastic constants in VASP, 6 runs (97 to 103 atoms): 730 to 1,078 s each on 16 vCPUs (AMD EPYC, Intel Xeon).", "HSE06 levels in VASP, 4 runs (97 to 103 atoms): 123 to 230 s each on 16 vCPUs (AMD EPYC, Intel Xeon).", "r²SCAN optical spectrum in VASP, 4 runs (97 to 103 atoms): 349 to 695 s each on 16 vCPUs (AMD EPYC, Intel Xeon).", "r²SCAN response to a field in VASP, with no result: 6,216 s on 16 vCPUs (AMD EPYC)."]}